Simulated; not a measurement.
{"formula": "Mg2Ag7InSb2", "space_group": "Cmmm", "property": "Bader charges", "method": {"name": "r²SCAN, with Bader's analysis of the density", "program": "our DFT code", "known_error": "In our tests on over 100 crystals, our DFT code's and VASP's mean charges of an element differed by 0.01 e in the median, and by about 0.3 e at most, in perchlorates, where our DFT code's match a calculation with all the electrons."}, "notes": ["Sites are numbered by element in the order of the structure's list, and are given only where an element's atoms differ by 0.05 e or more.", "A Bader charge is not an oxidation state: in a salt it's usually smaller, and in an alloy it also counts how the atoms share the space.", "Our own script averages the atoms' charges, and gives any maximum of the density on a bond between two like atoms of a non-metal or metalloid to those atoms.", "Electrons between the atoms, as in an electride, count as an atom's unless the density has a maximum there.", "The values leave out spin–orbit coupling."], "structure": {"cell": {"a": 5.917, "b": 6.071, "c": 13.316}, "sites": [["Mg", "4k", 0, 0, 0.3156], ["Ag", "2a", 0, 0, 0], ["Ag", "4h", 0.2411, 0, 0.5], ["Ag", "8m", 0.25, 0.25, 0.1559], ["In", "2b", 0.5, 0, 0], ["Sb", "4l", 0, 0.5, 0.3146]], "relaxed_in": "r²SCAN", "starting_structure": "a calculated one from the Alexandria database"}, "values": {"mean_charges_e": {"Mg": 1.59, "Ag": -0.26, "In": 0.46, "Sb": -0.9}, "charges_of_unlike_sites_e": {"Ag1": -0.14, "Ag2": -0.34, "Ag3": -0.26}, "mean_basin_volumes_Å3": {"Mg": 6.5, "Ag": 20.7, "In": 18.6, "Sb": 31.3}}, "ground_state": {"method": "r²SCAN", "program": "our DFT code", "energy_above_hull_meV_per_atom": 101, "magnetic_order": "none"}, "run_times": {"this_property": ["Our DFT code, r²SCAN single point with Bader charges (12 atoms, 432 k-points): 14 s on 16 vCPUs (AMD EPYC)."]}}